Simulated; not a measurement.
{"material": "amorphous Si₇₈B₂₂ oxide", "nominal_atomic_percent": {"B": 7.61, "O": 65.4, "Si": 26.99}, "how_its_cells_were_made": "The learned potential PET-MAD-S 1.6 cooled 6 melts of about 103 atoms (starting temperature 4300 to 4500 K) at 120 K/ps, with its pressure corrected to DFT's, to 45% of their starting temperature, and then to 300 K in a few ps. VASP, in r²SCAN+rVV10 without spin, then relaxed each glass's atoms and volume at 0 K. Springs kept the hot anions from pairing. So fast a quench leaves more disorder than a real glass has, and the composition may really crystallise or unmix.", "caution": "Some of these results are doubtful; see the notes after them.", "cells": 6, "density": {"method": "The volume that VASP's r²SCAN+rVV10 gave after the learned potential's quench.", "known_error": "It was 4% from the measured density (root mean square) in 45 oxide glasses and dense films.", "g_per_cm3": 2.14}, "thermal_conductivity": {"method": "Calculated by the harmonic theory of Allen and Feldman, in r²SCAN+rVV10 without spin, by our plane-wave PAW DFT code. That relaxed each cell's atoms again at its volume, to 0.003 eV/Å, and found its force constants by perturbation theory, at 500 eV and Γ. They were interpolated to 4×4×4 wavevectors, with the long-ranged forces of the Born charges. A mode's diffusivity sums its couplings to the others by the heat flux, and we gave that sum's delta function a Gaussian's standard deviation of 1.5 to 1.6 meV, which is four spacings of the lower half of the modes. The modes have Bose–Einstein statistics, and the structure is frozen at every temperature. Anharmonicity, the long free paths of sound waves, any electrons' heat and a film's interfaces are left out.", "known_error": "It usually reads low, and it failed its check on films. For about 55 bulk oxide glasses at room temperature, it gave a median 0.8 of the measured value, and 0.65 to 1.1 for eight in ten. About a quarter of those were measured as diffusivities, which we multiplied by our own heat capacities. For 19 oxide and nitride films the median was 0.8 too, but that range was 0.5 to 1.6, and it predicted the changes between one laboratory's films no better than assuming none. In–Zn and In–Ga–Zn oxides read 0.45 to 0.75, and no oxide of Hf or Zr could be checked. Other temperatures are nearly unchecked, and the cold values can be much lower still, as Si₃N₄'s was at 100 K.", "numerical_tests": "In tests on three to fourteen oxide cells each, other k-points, a higher cutoff or HSE06 moved the value at 300 K by under 2%. Twice the atoms moved Al₂O₃'s by 2%, and SiO₂'s by −1 ± 8%. VASP's force constants, with our own sum, agreed within 3% in two cells.", "at_300_k_w_per_m_k": 0.853, "its_standard_error_over_the_cells": 0.01, "by_cell_at_300_k_w_per_m_k": {"1": 0.831, "2": 0.819, "3": 0.903, "4": 0.856, "5": 0.85, "6": 0.863}, "thermal_diffusivity_at_300_k_mm2_per_s": 0.527, "by_temperature_w_per_m_k": {"100 K": 0.43, "150 K": 0.591, "200 K": 0.706, "250 K": 0.789, "300 K": 0.853, "400 K": 0.943, "500 K": 1.0, "600 K": 1.04}}, "minimum_thermal_conductivity": {"method": "Cahill and Pohl's formula, for comparison, with the speeds of sound from Voigt's averages of VASP's r²SCAN+rVV10 elastic constants. For those a learned potential proposed how the ions follow a strain.", "known_error": "For about 75 oxides and nitrides, the value at 300 K was a median 1.0 times the measured one, and 0.7 to 1.6 for eight in ten. Such cells' Young's moduli average about a fifth under the measured ones, so the speeds are probably a tenth low.", "longitudinal_and_transverse_speeds_km_per_s": [5.41, 3.22], "at_300_k_w_per_m_k": 0.98, "at_high_temperature_w_per_m_k": 1.1}, "thermodynamics": {"method": "Our harmonic sums over the same r²SCAN+rVV10 modes of our DFT code, at constant volume.", "known_error": "They weren't checked against measurements. They leave out anharmonicity, expansion, the glass transition and the configurational entropy.", "heat_capacity_j_per_g_k": {"100 K": 0.274, "150 K": 0.424, "200 K": 0.552, "250 K": 0.662, "300 K": 0.756, "400 K": 0.905, "500 K": 1.01, "600 K": 1.08}, "vibrational_entropy_at_300_k_j_per_k_and_mole_of_atoms": 13.9, "zero_point_energy_mev_per_atom": 110.0}, "vibrations": {"method": "Our sums over the same harmonic r²SCAN+rVV10 modes and Allen–Feldman diffusivities of our DFT code, with the cells pooled. A participation ratio is 1 where all atoms share a mode's energy equally.", "known_error": "They weren't checked against measurements. In four cells of various glasses, VASP's wavenumbers agreed within about 5 cm⁻¹ (root mean square). So small a cell describes the lowest band poorly, and overstates a localised mode's participation ratio.", "columns": ["per cent of the modes", "their mean diffusivity in mm²/s", "per cent of the conductivity at 300 K", "their mean participation ratio at Γ", "per cent of the infrared intensity at Γ, by the Born charges of every cell"], "by_wavenumber_per_cm": {"0 to 100": [6.8, 0.9, 20.2, 0.47, 0.0], "100 to 200": [10.7, 0.767, 26.1, 0.47, 0.1], "200 to 300": [10.7, 0.615, 19.5, 0.46, 0.4], "300 to 400": [11.8, 0.462, 14.4, 0.46, 2.7], "400 to 500": [11.2, 0.328, 8.5, 0.44, 8.4], "500 to 600": [5.0, 0.289, 2.8, 0.38, 2.6], "600 to 700": [6.4, 0.32, 3.2, 0.28, 2.8], "700 to 800": [6.0, 0.335, 2.5, 0.3, 2.6], "800 to 900": [6.1, 0.149, 0.9, 0.21, 5.5], "900 to 1000": [4.6, 0.076, 0.3, 0.12, 8.6], "1000 to 1100": [6.9, 0.156, 0.6, 0.16, 31.0], "1100 to 1200": [7.0, 0.243, 0.7, 0.21, 15.0], "1200 to 1300": [2.2, 0.15, 0.1, 0.09, 4.2], "1300 to 1400": [2.8, 0.177, 0.1, 0.07, 11.3], "1400 to 1500": [1.6, 0.19, 0.0, 0.06, 4.0], "1500 to 1600": [0.2, 0.13, 0.0, 0.05, 0.3], "2000 to 2100": [0.1, 0.012, 0.0, 0.02, 0.4]}}, "dielectric_response": {"method": "Perturbation theory in r²SCAN+rVV10 by our DFT code, on a shifted 2×2×2 mesh, with the ions' part from the harmonic modes at Γ. One soft mode can dominate that part in a cell, so these are medians over every cell.", "known_error": "These weren't themselves checked against measurements. In 356 oxide cells both constants were a median 2% above those of a method in VASP, whose static constant erred by about 25% against measured oxides. That one was 1.6 to 1.8 times too high for five of nine films with much La or Zr, and only 0.4 to 0.6 of the four highest measured constants, those of Nb₂O₅, SrTa₂O₆, LaLuO₃ and a bismuth borate.", "electronic_dielectric_constant": 2.13, "static_dielectric_constant": 3.66, "mean_born_charges_e": {"B": 2.19, "O": -1.58, "Si": 3.22}}, "notes_on_the_results": {"caution": ["In these cells, as last relaxed in r²SCAN+rVV10 by our DFT code, boron has only two neighbours within 2 Å at 2 of 48 sites. The learned potential's fast quench often leaves such atoms, which a real glass needn't have. In r²SCAN+rVV10, cells with them typically have a harmonic mode at 1,800 to 2,100 cm⁻¹, which cells without them lack."]}, "run_times": ["r²SCAN+rVV10 relaxation, perturbation theory with a field and Allen–Feldman sums in our DFT code, 6 runs (101 to 104 atoms): 402 to 668 s each on 16 vCPUs (AMD EPYC)."]}